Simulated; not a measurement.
{"material": "β-AlGaO₃/β-Al₀.₂₅In₀.₂₅Ga₁.₅O₃ on β-Al₀.₅Ga₁.₅O₃(010)", "family": "junctions of β-Ga₂O₃'s alloys", "design": {"substrate": "beta-Al0.5Ga1.5O3", "face": "010", "first": "beta-AlGaO3", "second": "beta-Al0.25In0.25Ga1.5O3"}, "junction": "β-AlGaO₃/β-Al₀.₂₅In₀.₂₅Ga₁.₅O₃ on β-Al₀.₅Ga₁.₅O₃(010)", "structure": "β-gallia", "substrate": "β-Al₀.₅Ga₁.₅O₃", "face": "(010)", "method": {"program": "dft", "version": "0.2.0 for most permittivities and relaxations of superlattices", "settings": "PAW at 520 eV. Each layer is relaxed in r²SCAN as a strained bulk crystal. Its band edges are those of a dielectric-dependent hybrid, which is PBE0 with its share of exact exchange set once to the inverse of the layer's electronic permittivity in r²SCAN. r²SCAN adds the shifts from a finer k-mesh and from spin–orbit coupling. The potentials at the atoms of an r²SCAN superlattice line up the two layers, whose middles are held while the interfaces relax, and the barriers are the mean of its two interfaces'."}, "check_against_measurements": {"summary": "The barrier for electrons was compared with 10 measured junctions of β-(Al,Ga)₂O₃ on β-Ga₂O₃ (Bhuiyan et al., 2020, 2021 and 2023; Wakabayashi et al., 2018), each a valence offset from photoemission plus measured gaps, with up to 52% Al, which was rounded to eighths. Its mean error was 0.07 eV in a value and 0.12 eV in a change between two junctions, but nine of the ten come from one laboratory and are uncertain by 0.15 to 0.2 eV, and four are on (100), which isn't offered here since its calculated value depends by up to 0.2 eV on where the alloy's cell is cut. The barrier for holes, on which the type of alignment rests, failed its check, and the face's effect, alloys with In or more Al, other substrates and the gaps are unchecked.", "properties": {"barrier for electrons": {"bar": "met", "least_change_taken_as_resolved": "0.2 eV"}}, "failed": {"barrier for holes": "an error in a change of 0.133 eV, against a bar of 0.06 and 0.125 for predicting no change"}}, "warnings": "An alloy is one small ordered cell, the interfaces are undoped, and the atoms don't vibrate. Whether a layer could be grown, or would relax its strain, separate or take another structure, is untested.", "definitions": "The barrier for electrons is the second layer's conduction edge less the first's, and that for holes is the first's valence edge less the second's. Of the four methods, the last is the result, and the only one that the check against measurements speaks of. The substrate only sets the lattice in the plane. Strain is positive under tension, against a lattice that in an alloy is interpolated linearly between calculated ones.", "barriers_from_the_first_layer_into_the_second_eV": {"r²SCAN": {"electrons": -1.075, "holes": 0.217}, "HSE06": {"electrons": -1.06, "holes": 0.171}, "dielectric-dependent hybrid": {"electrons": -1.173, "holes": -0.029}, "that hybrid with spin–orbit coupling": {"electrons": -1.173, "holes": -0.029}}, "calculated_alignment": "between straddling and staggered, as one barrier is under 0.1 eV", "layers": [{"material": "β-AlGaO₃", "is_an_ordered_model_of_an_alloy": true, "strains_along_the_cell_vectors_in_the_plane_percent": [0.82, 0.92], "principal_strains_in_the_plane_percent": [0.81, 0.96], "strain_along_the_growth_percent": -1.18, "mean_bonds_A": {"Al–O": 1.934, "Ga–O in tetrahedra": 1.847}, "electronic_permittivity_r2scan": 3.35, "share_of_exact_exchange": 0.298, "orbitals_of_the_edges_r2scan": {"valence": {"O 2p": 0.981, "Ga 4p": 0.007}, "conduction": {"O 2s": 0.305, "O 2p": 0.06, "Al 3s": 0.196, "Ga 4s": 0.425, "Ga 4p": 0.013}}, "gap_eV": {"r²SCAN": 3.864, "HSE06": 5.013, "dielectric-dependent hybrid": 6.26, "that hybrid with spin–orbit coupling": 6.261}, "structure_before_relaxing_A": {"symbols": ["O", "O", "O", "O", "O", "O", "O", "O", "O", "O", "O", "O", "Al", "Al", "Al", "Al", "Ga", "Ga", "Ga", "Ga"], "cell": [[5.761, 0.0, 0.0], [-2.910677, 11.787965, 0.0], [0.0, 0.0, 2.958312]], "positions": [[0.153448, 1.945014, 0.0], [2.739896, 2.039318, 0.0], [0.036881, 5.846831, 0.0], [2.813442, 5.941134, 0.0], [0.110427, 9.748647, 0.0], [2.696875, 9.842951, 0.0], [4.26878, 0.047152, 1.479156], [1.565766, 3.854665, 1.479156], [4.152213, 3.948968, 1.479156], [-1.30189, 7.838997, 1.479156], [1.284557, 7.933301, 1.479156], [-1.418457, 11.740813, 1.479156], [2.962416, 4.007908, 0.0], [-0.112093, 7.780057, 0.0], [1.343246, 1.886074, 1.479156], [1.507077, 9.901891, 1.479156], [4.318034, 1.060917, 0.0], [-1.467711, 10.727048, 0.0], [-0.012373, 4.833066, 1.479156], [2.862695, 6.954899, 1.479156]]}, "structure_after_relaxing_A": {"symbols": ["O", "O", "O", "O", "O", "O", "O", "O", "O", "O", "O", "O", "Al", "Al", "Al", "Al", "Ga", "Ga", "Ga", "Ga"], "cell": [[5.761, 0.0, 0.0], [-2.910677, 11.787965, 0.0], [0.0, 0.0, 2.93893]], "positions": [[0.19654, 1.929838, 0.0], [2.729912, 2.069231, 0.0], [0.038425, 5.911523, 0.0], [2.811898, 5.876442, -0.0], [0.120411, 9.718734, -0.0], [2.653783, 9.858127, 0.0], [4.267237, -0.01754, 1.469465], [1.575749, 3.824751, 1.469465], [4.109122, 3.964144, 1.469465], [-1.258799, 7.823821, 1.469465], [1.274574, 7.963214, 1.469465], [-1.416914, 11.805506, 1.469465], [2.932264, 4.009838, 0.0], [-0.081942, 7.778127, 0.0], [1.373397, 1.884144, 1.469465], [1.476926, 9.903821, 1.469465], [4.32818, 1.07619, 0.0], [-1.477857, 10.711776, 0.0], [-0.022519, 4.817793, 1.469465], [2.872842, 6.970172, 1.469465]]}}, {"material": "β-Al₀.₂₅In₀.₂₅Ga₁.₅O₃", "is_an_ordered_model_of_an_alloy": true, "strains_along_the_cell_vectors_in_the_plane_percent": [-1.32, -1.92], "principal_strains_in_the_plane_percent": [-2.28, -1.18], "strain_along_the_growth_percent": 1.05, "mean_bonds_A": {"In–O": 2.124, "Ga–O": 1.997, "Al–O": 1.944, "Ga–O in tetrahedra": 1.837}, "electronic_permittivity_r2scan": 3.68, "share_of_exact_exchange": 0.271, "orbitals_of_the_edges_r2scan": {"valence": {"O 2p": 0.985, "Ga 3d": 0.011}, "conduction": {"O 2s": 0.309, "O 2p": 0.039, "In 5s": 0.117, "Ga 4s": 0.486, "Ga 4p": 0.009, "Al 3s": 0.038}}, "gap_eV": {"r²SCAN": 3.006, "HSE06": 4.125, "dielectric-dependent hybrid": 5.058, "that hybrid with spin–orbit coupling": 5.059}, "structure_before_relaxing_A": {"symbols": ["O", "O", "O", "O", "O", "O", "O", "O", "O", "O", "O", "O", "In", "Ga", "Ga", "Al", "Ga", "Ga", "Ga", "Ga"], "cell": [[5.761, 0.0, 0.0], [-2.910677, 11.787965, 0.0], [0.0, 0.0, 3.102284]], "positions": [[0.153448, 1.945014, 0.0], [2.739896, 2.039318, 0.0], [0.036881, 5.846831, 0.0], [2.813442, 5.941134, 0.0], [0.110427, 9.748647, 0.0], [2.696875, 9.842951, 0.0], [4.26878, 0.047152, 1.551142], [1.565766, 3.854665, 1.551142], [4.152213, 3.948968, 1.551142], [-1.30189, 7.838997, 1.551142], [1.284557, 7.933301, 1.551142], [-1.418457, 11.740813, 1.551142], [2.962416, 4.007908, 0.0], [-0.112093, 7.780057, 0.0], [1.343246, 1.886074, 1.551142], [1.507077, 9.901891, 1.551142], [4.318034, 1.060917, 0.0], [-1.467711, 10.727048, 0.0], [-0.012373, 4.833066, 1.551142], [2.862695, 6.954899, 1.551142]]}, "structure_after_relaxing_A": {"symbols": ["O", "O", "O", "O", "O", "O", "O", "O", "O", "O", "O", "O", "In", "Ga", "Ga", "Al", "Ga", "Ga", "Ga", "Ga"], "cell": [[5.761, 0.0, 0.0], [-2.910677, 11.787965, 0.0], [0.0, 0.0, 3.102276]], "positions": [[0.102936, 1.819482, 0.0], [2.674325, 1.872551, 0.0], [0.084745, 5.93167, 0.0], [2.860837, 6.135636, 0.0], [0.150117, 9.795864, 0.0], [2.62812, 9.835543, 0.0], [4.267957, -0.056268, 1.551138], [1.483926, 3.790269, 1.551138], [4.33244, 3.910696, 1.551138], [-1.252485, 7.94404, 1.551138], [1.291101, 8.042142, 1.551138], [-1.470446, 11.649114, 1.551138], [2.97279, 4.01959, 0.0], [-0.076445, 7.84991, 0.0], [1.263636, 1.768057, 1.551138], [1.490759, 9.916997, 1.551138], [4.266563, 0.931609, 0.0], [-1.500142, 10.665137, 0.0], [0.043451, 4.934636, 1.551138], [2.889044, 7.122979, 1.551138]]}}], "superlattice": {"thicknesses_A": {"β-Al₀.₂₅In₀.₂₅Ga₁.₅O₃": 10.9, "β-AlGaO₃": 10.3}, "atoms_held": [2, 5, 9, 12, 16, 19, 22, 25, 29, 32, 36, 39, 44, 47, 50, 53, 58, 61, 64, 67, 71, 74, 78, 81, 85, 88, 93, 96, 100, 103, 107, 110, 113, 116, 121, 124, 127, 130, 135, 138], "structure_before_relaxing_A": {"symbols": ["O", "O", "O", "O", "O", "O", "O", "O", "O", "O", "O", "O", "O", "O", "O", "O", "O", "O", "O", "O", "O", "O", "O", "O", "O", "O", "O", "O", "O", "O", "O", "O", "O", "O", "O", "O", "O", "O", "O", "O", "O", "O", "In", "In", "In", "In", "Ga", "Ga", "Ga", "Ga", "Ga", "Ga", "Al", "Al", "Al", "Al", "Ga", "Ga", "Ga", "Ga", "Ga", "Ga", "Ga", "Ga", "Ga", "Ga", "Ga", "Ga", "Ga", "Ga", "O", "O", "O", "O", "O", "O", "O", "O", "O", "O", "O", "O", "O", "O", "O", "O", "O", "O", "O", "O", "O", "O", "O", "O", "O", "O", "O", "O", "O", "O", "O", "O", "O", "O", "O", "O", "O", "O", "O", "O", "O", "O", "Al", "Al", "Al", "Al", "Al", "Al", "Al", "Al", "Al", "Al", "Al", "Al", "Al", "Al", "Ga", "Ga", "Ga", "Ga", "Ga", "Ga", "Ga", "Ga", "Ga", "Ga", "Ga", "Ga", "Ga", "Ga"], "cell": [[5.761, 0.0, 0.0], [-2.910677, 11.787965, 0.0], [0.0, 0.0, 21.144221]], "positions": [[0.102936, 1.819482, 0.0], [0.102936, 1.819482, 3.102276], [0.102936, 1.819482, 6.204552], [0.102936, 1.819482, 9.306828], [2.674325, 1.872551, 3.102276], [2.674325, 1.872551, 6.204552], [2.674325, 1.872551, 9.306828], [0.084745, 5.93167, 0.0], [0.084745, 5.93167, 3.102276], [0.084745, 5.93167, 6.204552], [0.084745, 5.93167, 9.306828], [2.860837, 6.135636, 3.102276], [2.860837, 6.135636, 6.204552], [2.860837, 6.135636, 9.306828], [0.150117, 9.795864, 0.0], [0.150117, 9.795864, 3.102276], [0.150117, 9.795864, 6.204552], [0.150117, 9.795864, 9.306828], [2.62812, 9.835543, 3.102276], [2.62812, 9.835543, 6.204552], [2.62812, 9.835543, 9.306828], [1.35728, 11.731697, 1.551138], [1.35728, 11.731697, 4.653414], [1.35728, 11.731697, 7.75569], [1.483926, 3.790269, 1.551138], [1.483926, 3.790269, 4.653414], [1.483926, 3.790269, 7.75569], [1.483926, 3.790269, 10.857966], [4.33244, 3.910696, 1.551138], [4.33244, 3.910696, 4.653414], [4.33244, 3.910696, 7.75569], [-1.252485, 7.94404, 1.551138], [-1.252485, 7.94404, 4.653414], [-1.252485, 7.94404, 7.75569], [-1.252485, 7.94404, 10.857966], [1.291101, 8.042142, 1.551138], [1.291101, 8.042142, 4.653414], [1.291101, 8.042142, 7.75569], [-1.470446, 11.649114, 1.551138], [-1.470446, 11.649114, 4.653414], [-1.470446, 11.649114, 7.75569], [-1.470446, 11.649114, 10.857966], [2.97279, 4.01959, 0.0], [2.97279, 4.01959, 3.102276], [2.97279, 4.01959, 6.204552], [2.97279, 4.01959, 9.306828], [-0.076445, 7.84991, 3.102276], [-0.076445, 7.84991, 6.204552], [-0.076445, 7.84991, 9.306828], [1.263636, 1.768057, 1.551138], [1.263636, 1.768057, 4.653414], [1.263636, 1.768057, 7.75569], [1.490759, 9.916997, 1.551138], [1.490759, 9.916997, 4.653414], [1.490759, 9.916997, 7.75569], [1.490759, 9.916997, 10.857966], [4.266563, 0.931609, 0.0], [4.266563, 0.931609, 3.102276], [4.266563, 0.931609, 6.204552], [4.266563, 0.931609, 9.306828], [-1.500142, 10.665137, 3.102276], [-1.500142, 10.665137, 6.204552], [-1.500142, 10.665137, 9.306828], [0.043451, 4.934636, 1.551138], [0.043451, 4.934636, 4.653414], [0.043451, 4.934636, 7.75569], [2.889044, 7.122979, 1.551138], [2.889044, 7.122979, 4.653414], [2.889044, 7.122979, 7.75569], [2.889044, 7.122979, 10.857966], [0.19654, 1.929838, 12.327431], [0.19654, 1.929838, 15.266361], [0.19654, 1.929838, 18.205291], [2.729912, 2.069231, 12.327431], [2.729912, 2.069231, 15.266361], [2.729912, 2.069231, 18.205291], [2.729912, 2.069231, 0.0], [0.038425, 5.911523, 12.327431], [0.038425, 5.911523, 15.266361], [0.038425, 5.911523, 18.205291], [2.811898, 5.876442, 12.327431], [2.811898, 5.876442, 15.266361], [2.811898, 5.876442, 18.205291], [2.811898, 5.876442, 0.0], [0.120411, 9.718734, 12.327431], [0.120411, 9.718734, 15.266361], [0.120411, 9.718734, 18.205291], [2.653783, 9.858127, 12.327431], [2.653783, 9.858127, 15.266361], [2.653783, 9.858127, 18.205291], [2.653783, 9.858127, 0.0], [1.35656, 11.770425, 10.857966], [1.35656, 11.770425, 13.796896], [1.35656, 11.770425, 16.735826], [1.35656, 11.770425, 19.674756], [1.575749, 3.824751, 13.796896], [1.575749, 3.824751, 16.735826], [1.575749, 3.824751, 19.674756], [4.109122, 3.964144, 10.857966], [4.109122, 3.964144, 13.796896], [4.109122, 3.964144, 16.735826], [4.109122, 3.964144, 19.674756], [-1.258799, 7.823821, 13.796896], [-1.258799, 7.823821, 16.735826], [-1.258799, 7.823821, 19.674756], [1.274574, 7.963214, 10.857966], [1.274574, 7.963214, 13.796896], [1.274574, 7.963214, 16.735826], [1.274574, 7.963214, 19.674756], [1.493763, 0.017541, 13.796896], [1.493763, 0.017541, 16.735826], [1.493763, 0.017541, 19.674756], [2.932264, 4.009838, 12.327431], [2.932264, 4.009838, 15.266361], [2.932264, 4.009838, 18.205291], [-0.081942, 7.778127, 12.327431], [-0.081942, 7.778127, 15.266361], [-0.081942, 7.778127, 18.205291], [-0.081942, 7.778127, 0.0], [1.373397, 1.884144, 10.857966], [1.373397, 1.884144, 13.796896], [1.373397, 1.884144, 16.735826], [1.373397, 1.884144, 19.674756], [1.476926, 9.903821, 13.796896], [1.476926, 9.903821, 16.735826], [1.476926, 9.903821, 19.674756], [4.32818, 1.07619, 12.327431], [4.32818, 1.07619, 15.266361], [4.32818, 1.07619, 18.205291], [-1.477857, 10.711776, 12.327431], [-1.477857, 10.711776, 15.266361], [-1.477857, 10.711776, 18.205291], [-1.477857, 10.711776, 0.0], [-0.022519, 4.817793, 10.857966], [-0.022519, 4.817793, 13.796896], [-0.022519, 4.817793, 16.735826], [-0.022519, 4.817793, 19.674756], [2.872842, 6.970172, 13.796896], [2.872842, 6.970172, 16.735826], [2.872842, 6.970172, 19.674756]]}, "structure_after_relaxing_A": {"symbols": ["O", "O", "O", "O", "O", "O", "O", "O", "O", "O", "O", "O", "O", "O", "O", "O", "O", "O", "O", "O", "O", "O", "O", "O", "O", "O", "O", "O", "O", "O", "O", "O", "O", "O", "O", "O", "O", "O", "O", "O", "O", "O", "In", "In", "In", "In", "Ga", "Ga", "Ga", "Ga", "Ga", "Ga", "Al", "Al", "Al", "Al", "Ga", "Ga", "Ga", "Ga", "Ga", "Ga", "Ga", "Ga", "Ga", "Ga", "Ga", "Ga", "Ga", "Ga", "O", "O", "O", "O", "O", "O", "O", "O", "O", "O", "O", "O", "O", "O", "O", "O", "O", "O", "O", "O", "O", "O", "O", "O", "O", "O", "O", "O", "O", "O", "O", "O", "O", "O", "O", "O", "O", "O", "O", "O", "O", "O", "Al", "Al", "Al", "Al", "Al", "Al", "Al", "Al", "Al", "Al", "Al", "Al", "Al", "Al", "Ga", "Ga", "Ga", "Ga", "Ga", "Ga", "Ga", "Ga", "Ga", "Ga", "Ga", "Ga", "Ga", "Ga"], "cell": [[5.761, 0.0, 0.0], [-2.910677, 11.787965, 0.0], [0.0, 0.0, 21.144221]], "positions": [[0.134963, 1.874175, -0.01827], [0.098838, 1.831171, 3.110089], [0.102936, 1.819482, 6.204552], [0.139408, 1.867874, 9.360617], [2.672262, 1.883652, 3.113243], [2.674325, 1.872551, 6.204552], [2.678413, 1.893656, 9.35157], [0.053461, 5.943699, 0.02902], [0.086611, 5.934588, 3.112068], [0.084745, 5.93167, 6.204552], [0.050554, 5.874016, 9.315114], [2.868236, 6.142272, 3.111178], [2.860837, 6.135636, 6.204552], [2.839133, 6.120367, 9.261485], [0.127824, 9.739533, 0.034052], [0.147833, 9.793654, 3.101534], [0.150117, 9.795864, 6.204552], [0.139547, 9.780035, 9.311414], [2.630212, 9.818501, 3.105756], [2.62812, 9.835543, 6.204552], [2.637716, 9.843203, 9.288187], [1.356114, 11.740638, 1.57291], [1.35728, 11.731697, 4.653414], [1.362543, 11.744313, 7.762966], [1.492267, 3.798486, 1.556738], [1.483926, 3.790269, 4.653414], [1.495146, 3.787702, 7.768989], [1.529649, 3.780511, 10.949794], [4.349772, 3.886584, 1.5498], [4.33244, 3.910696, 4.653414], [4.327183, 3.884118, 7.775409], [-1.220749, 7.920584, 1.514745], [-1.252485, 7.94404, 4.653414], [-1.250047, 7.935865, 7.757875], [-1.260962, 7.874122, 10.878542], [1.270777, 8.030426, 1.524672], [1.291101, 8.042142, 4.653414], [1.28269, 8.042006, 7.759218], [-1.466635, 11.674514, 1.580711], [-1.470446, 11.649114, 4.653414], [-1.466695, 11.670431, 7.746214], [-1.446831, 11.751347, 10.803013], [2.991753, 4.031338, -0.006883], [2.978665, 4.029232, 3.098187], [2.97279, 4.01959, 6.204552], [2.986556, 4.030348, 9.353356], [-0.082304, 7.846815, 3.095297], [-0.076445, 7.84991, 6.204552], [-0.094964, 7.812097, 9.319978], [1.262909, 1.795103, 1.563111], [1.263636, 1.768057, 4.653414], [1.263114, 1.790205, 7.763716], [1.475798, 9.913862, 1.57022], [1.490759, 9.916997, 4.653414], [1.487522, 9.918609, 7.756172], [1.481409, 9.909669, 10.810832], [4.295678, 0.977414, 0.051295], [4.262494, 0.946838, 3.117259], [4.266563, 0.931609, 6.204552], [4.296053, 0.973283, 9.295535], [-1.504533, 10.665471, 3.110655], [-1.500142, 10.665137, 6.204552], [-1.494262, 10.694066, 9.297012], [0.048223, 4.939709, 1.564128], [0.043451, 4.934636, 4.653414], [0.040044, 4.915791, 7.746363], [2.895682, 7.15405, 1.579757], [2.889044, 7.122979, 4.653414], [2.883504, 7.133775, 7.740598], [2.874688, 7.0412, 10.841372], [0.201005, 1.865081, 12.319226], [0.19654, 1.929838, 15.266361], [0.197968, 1.874427, 18.194831], [2.726726, 2.041475, 12.326539], [2.729912, 2.069231, 15.266361], [2.723557, 2.047557, 18.20181], [2.677277, 1.8972, -0.0013], [0.060942, 5.951641, 12.325588], [0.038425, 5.911523, 15.266361], [0.06594, 5.955789, 18.181547], [2.811836, 5.889676, 12.285107], [2.811898, 5.876442, 15.266361], [2.818959, 5.905205, 18.238864], [2.831706, 6.10923, 0.087974], [0.121427, 9.729617, 12.325064], [0.120411, 9.718734, 15.266361], [0.121249, 9.725849, 18.195502], [2.646735, 9.856671, 12.303645], [2.653783, 9.858127, 15.266361], [2.651577, 9.840419, 18.214192], [2.634012, 9.84497, 0.058583], [1.353183, 11.745989, 10.82043], [1.358479, 11.769878, 13.792125], [1.35656, 11.770425, 16.735826], [1.347876, 11.740447, 19.681705], [1.572102, 3.824095, 13.797473], [1.575749, 3.824751, 16.735826], [1.527819, 3.794384, 19.557688], [4.213068, 3.9398, 11.036018], [4.10922, 3.978114, 13.822628], [4.109122, 3.964144, 16.735826], [4.229278, 3.948476, 19.477154], [-1.261054, 7.823461, 13.797276], [-1.258799, 7.823821, 16.735826], [-1.228576, 7.867436, 19.684335], [1.2811, 8.002008, 10.865498], [1.278664, 7.968612, 13.796379], [1.274574, 7.963214, 16.735826], [1.269418, 7.994737, 19.686661], [1.495461, -0.00028, 13.785618], [1.493763, 0.017541, 16.735826], [1.464917, -0.036029, 19.700675], [2.928082, 3.995281, 12.375054], [2.932264, 4.009838, 15.266361], [2.928123, 4.009441, 18.157648], [-0.071589, 7.809633, 12.335908], [-0.081942, 7.778127, 15.266361], [-0.073909, 7.805391, 18.195968], [-0.060703, 7.828669, 0.02393], [1.339411, 1.820237, 10.83206], [1.369253, 1.860823, 13.788576], [1.373397, 1.884144, 16.735826], [1.340722, 1.824209, 19.669271], [1.478815, 9.911252, 13.789923], [1.476926, 9.903821, 16.735826], [1.474158, 9.905316, 19.695357], [4.3193, 1.051596, 12.299627], [4.32818, 1.07619, 15.266361], [4.317335, 1.062728, 18.216845], [-1.483402, 10.701011, 12.305018], [-1.477857, 10.711776, 15.266361], [-1.484749, 10.703499, 18.203527], [-1.490391, 10.676674, 0.046081], [0.015226, 4.854819, 10.863254], [-0.023516, 4.833001, 13.785236], [-0.022519, 4.817793, 16.735826], [0.021401, 4.881858, 19.653349], [2.872116, 6.964108, 13.782746], [2.872842, 6.970172, 16.735826], [2.890003, 7.062614, 19.676467]]}}, "run_times": ["r²SCAN relaxation of a strained layer in the DFT code, 2 runs (20 atoms): 35 to 53 s each on 16 vCPUs (AMD EPYC).", "r²SCAN bands and permittivity of a strained layer in the DFT code, 2 runs (20 atoms): 75 to 76 s each on 16 vCPUs (AMD EPYC).", "r²SCAN, HSE06, dielectric-dependent hybrid and spin–orbit levels of a strained layer in the DFT code, 2 runs (20 atoms): 74 to 84 s each on 16 vCPUs (AMD EPYC, Intel Xeon).", "r²SCAN relaxation of the superlattice (140 atoms): 121 s on 16 vCPUs (AMD EPYC)."]}